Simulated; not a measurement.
{"title": "On amorphous AlOF, one Al atom takes 3 H in exchange for the surface's halide", "sort": "ligand exchange", "process": "A model of a step in thermal atomic layer etching. Materials and reagents are varied systematically, so this pair needn't be a known or workable etch.", "surface": "amorphous AlOF. The reacting atom is one of the top Al atoms, chosen for its bonds to F. As prepared it has 4 F and 2 O as neighbours, of which 1 F is terminal. But the starting surface here is a rebuilt form that a search found, 0.21 eV below the prepared one in r²SCAN+rVV10, in which the Al atom has 4 F and 2 O as neighbours. An O and an F have also traded sites about 5 Å from that atom, which gives 0.05 eV of that gain.", "notation": "Each energy is that of its equation's right side less the left, so it's negative where energy is released. What isn't in square brackets is a gas.", "series": [{"series": "On fluorides and fluorinated surfaces, a metal atom takes 3 H in exchange for the surface's halide", "what_changes": "the surface", "here": "amorphous AlOF"}, {"series": "On amorphous AlOF, one Al atom takes 3 of an anionic ligand in exchange for the surface's halide", "what_changes": "the ligand", "here": "H"}, {"series": "On amorphous AlOF, one Al atom takes one H after another", "what_changes": "their number", "here": 3}, {"series": "On fluorides and fluorinated surfaces, a metal atom takes as many H as its valence", "what_changes": "the surface", "here": "amorphous AlOF"}], "method": {"slab": "The slab is the lowest of 16 melts that were quenched within about 25 ps by the learned potential PET-MAD with D3(BJ). Both its sides were relaxed in r²SCAN+rVV10 before its lowest atoms were held. For this record DFT relaxed all but the 50 held atoms of the slab's 108 (Al₃₆O₃₆F₃₆), in a periodic cell of 11.80 by 11.80 Å at 90° (1.39 nm²) that is 30 Å high.", "dft": "Plane-wave PAW DFT in our DFT code, with a cutoff of 570 eV (around which the plane waves fade out), the Γ point alone, Gaussian smearing of 0.02 eV and a dipole correction. Each gas is one molecule in a box, at the same cutoff. Structures were converged on r²SCAN+rVV10's own forces, to 0.03 eV/Å unless a doubt says otherwise, by our optimiser, in which a learned potential only chooses the next point. Each energy is then a single point with a search for lower electronic states, magnetic ones included. The values in HSE06-D3(BJ), rev-vdW-DF2, RPBE and ωB97M-V are such single points on r²SCAN+rVV10's structures, and not those methods' own minima or saddles. RPBE has no dispersion term, so can put a state that dispersion binds, as it does a large adsorbed molecule, far too high.", "search": "Each changed surface was searched with the potential PET-MAD-S 1.6, learned from r²SCAN without spin, with D3(BJ) added, in 432 to 672 relaxations from random starts, short hot dynamics, ligands placed anew and hops of anions. Only forms in which every ligand is whole and bonded to the reacting atom, and no other metal atom has moved by over 1.6 Å, were counted. Those counts include a deeper search, from new starts and with more moves of anions, for the starting surface, the surface with 2 H on its Al atom and 2 F fewer, the surface with 3 H on its Al atom and 3 F fewer and the surface without its Al atom and 3 F. The prepared surface stays the start unless DFT puts another form over 0.1 eV lower. A further search began from a form of the state before that DFT had relaxed. The vacancy was also searched without the limit on moves. More starts were then made from these states' forms and their relatives' (with other ligands, or more or fewer, on this slab or a like one), and most were first relaxed and ranked with a second learned potential. Such a start led DFT to the given form of [the starting surface], [the surface with 2 H on its Al atom and 2 F fewer], [the surface with 3 H on its Al atom and 3 F fewer], [the surface without its Al atom and 3 F] and [the surface without its Al atom and 3 F, with its other metal atoms free to change sites]. This record's counts and times leave out that ranking, and the starts that weren't kept. Molecules' shapes and spins were searched with the learned potential OrbMol-v2. DFT relaxed the lowest one or few of each, and its own lowest is given. A lower form may exist."}, "known_errors": ["This sort missed our check against the temperatures at which chlorosilanes and TiCl₄ begin to etch fluoride powders, which tests only an order. Over 17 cases, the energy of an atom's whole removal from one flat face in r²SCAN+rVV10 put 28 of 38 like pairs (74%) in the measured order, where the mark was 75% and chance gives 50%. Those cases rest on seven slabs, and no other ligand or sort of surface was tested.", "A search with twice the effort and another seed led DFT to a form of one of the changed surfaces over 0.1 eV lower in 11 of 46 repeated cases (by up to 1.33 eV). Those repeats were made without any deeper search. On halides, slabs with 1.5 to 2.1 times the atoms changed 12 cases' energies by 0.076 eV on average (2.1% of their mean size), and by at most 0.22. VASP, on the same structures and where it found the same total moments, changed 26 cases' energies by 0.035 eV on average (1.3% of their mean size), and by at most 0.18. A finer k-mesh changed 24 cases' energies by 0.007 eV on average (0.2% of their mean size), and by at most 0.08.", "With two or more ligands on the atom, one search alone can miss a far lower form. ", "Molecules and crystals passed our check of the changes between like cases, against measured or tabulated enthalpies, which include the vibrations that these energies lack. r²SCAN+rVV10's mean errors, with their shares of the enthalpies' mean size, were 0.17 eV (5%) for 19 sublimations of halides, 0.10 eV (9%) for 13 gaseous dimers and adducts, 0.31 eV (33%) for 9 gas reactions that each exchange two to four F for Cl (half of it from InF₃ alone) and 0.33 eV (35%) for 4 reactions that form gaseous acetylacetonates. In the first two groups its values mostly lie above the enthalpies. On r²SCAN+rVV10's structures the four shares were 4, 8, 50 and 52% in HSE06-D3(BJ); 11, 10, 39 and 46% in rev-vdW-DF2; 43, 42, 41 and 53% in RPBE; 4, 5, 35 and 24% in ωB97M-V.", "Energies are electronic ones, extrapolated to no smearing, with no zero-point, thermal or entropy terms and no spin–orbit coupling. They hold for this slab and coverage, and the slab's size wasn't varied for this case.", "These are differences between minima. No barrier was calculated, nor any decomposition of the ligands, and each gas is the one written molecule, though some would condense or form larger ones."], "doubts": ["An amorphous surface has many unlike sites, and this is one site of one small model."], "values": [{"quantity": "energy to take up the last ligand from its acid", "definition": "[the surface with 2 H on its Al atom and 2 F fewer] + H₂ → [the surface with 3 H on its Al atom and 3 F fewer] + HF", "eV": {"r²SCAN+rVV10": 3.4, "HSE06-D3(BJ)": 3.03, "rev-vdW-DF2": 3.09, "RPBE": 2.67, "ωB97M-V": 3.29}, "agreement": "The 4 methods with dispersion agree on the sign, and span 0.37 eV, or 11% of r²SCAN+rVV10's value. RPBE, without dispersion, has the same sign as r²SCAN+rVV10."}, {"quantity": "energy for the atom to leave with its ligands", "definition": "[the surface with 3 H on its Al atom and 3 F fewer] → [the surface without its Al atom and 3 F] + AlH₃", "eV": {"r²SCAN+rVV10": 3.29, "HSE06-D3(BJ)": 3.29, "rev-vdW-DF2": 2.73, "RPBE": 1.45, "ωB97M-V": 3.19}, "agreement": "The 4 methods with dispersion agree on the sign, and span 0.56 eV, or 17% of r²SCAN+rVV10's value. RPBE, without dispersion, has the same sign as r²SCAN+rVV10."}, {"quantity": "energy for the atom to leave as its plain halide", "definition": "[the starting surface] → [the surface without its Al atom and 3 F] + AlF₃", "eV": {"r²SCAN+rVV10": 5.57, "HSE06-D3(BJ)": 5.24, "rev-vdW-DF2": 4.59, "RPBE": 2.79, "ωB97M-V": 5.41}, "agreement": "The 4 methods with dispersion agree on the sign, and span 0.98 eV, or 18% of r²SCAN+rVV10's value. RPBE, without dispersion, has the same sign as r²SCAN+rVV10."}, {"quantity": "energy of the whole removal from this site", "definition": "[the starting surface] + 3 H₂ → [the surface without its Al atom and 3 F] + AlH₃ + 3 HF", "eV": {"r²SCAN+rVV10": 10.91, "HSE06-D3(BJ)": 10.05, "rev-vdW-DF2": 9.7, "RPBE": 7.59, "ωB97M-V": 10.46}, "agreement": "The 4 methods with dispersion agree on the sign, and span 1.21 eV, or 11% of r²SCAN+rVV10's value. RPBE, without dispersion, has the same sign as r²SCAN+rVV10."}, {"quantity": "energy of the vacancy's healing", "definition": "[the surface without its Al atom and 3 F] → [the surface without its Al atom and 3 F, with its other metal atoms free to change sites]", "eV": {"HSE06-D3(BJ)": -0.72, "rev-vdW-DF2": -0.57, "RPBE": -0.14, "ωB97M-V": -0.73}}, {"quantity": "dimerisation energy of the product", "definition": "2 AlH₃ → (AlH₃)₂", "eV": {"r²SCAN+rVV10": -1.8, "HSE06-D3(BJ)": -1.74, "rev-vdW-DF2": -1.59, "RPBE": -1.48, "ωB97M-V": -1.58}, "agreement": "The 4 methods with dispersion agree on the sign, and span 0.22 eV, or 12% of r²SCAN+rVV10's value. RPBE, without dispersion, has the same sign as r²SCAN+rVV10."}, {"quantity": "energy to take up the last ligand from another reagent", "definition": "[the surface with 2 H on its Al atom and 2 F fewer] + SiH₄ → [the surface with 3 H on its Al atom and 3 F fewer] + SiH₃F", "eV": {"r²SCAN+rVV10": 2.24, "HSE06-D3(BJ)": 2.03, "rev-vdW-DF2": 1.99, "RPBE": 1.69, "ωB97M-V": 2.19}, "agreement": "The 4 methods with dispersion agree on the sign, and span 0.25 eV, or 11% of r²SCAN+rVV10's value. RPBE, without dispersion, has the same sign as r²SCAN+rVV10."}, {"quantity": "energy of the whole removal from this site by that reagent", "definition": "[the starting surface] + 3 SiH₄ → [the surface without its Al atom and 3 F] + AlH₃ + 3 SiH₃F", "eV": {"r²SCAN+rVV10": 7.44, "HSE06-D3(BJ)": 7.06, "rev-vdW-DF2": 6.4, "RPBE": 4.67, "ωB97M-V": 7.15}, "agreement": "The 4 methods with dispersion agree on the sign, and span 1.04 eV, or 14% of r²SCAN+rVV10's value. RPBE, without dispersion, has the same sign as r²SCAN+rVV10."}], "notes": ["In the search for the surface with 2 H on its Al atom and 2 F fewer, the learned potential met a form 0.11 eV below the given one, in which a ligand was no longer bonded to the reacting atom, and which DFT didn't calculate. That form was passed over, so the state may be metastable.", "In the search for the surface with 3 H on its Al atom and 3 F fewer, the learned potential met a form 1.33 eV below the given one, in which a ligand was no longer bonded to the reacting atom, and which DFT didn't calculate. That form was passed over, so the state may be metastable.", "With 3 H, 2 of the surface's own F have gone to new sites, and that state's energy includes this, on which the methods can differ much.", "With 3 H, a ligand is mainly bonded to a neighbouring Al atom.", "Around the vacancy, 1 of the surface's own O has changed site. That state's energy includes this, on which the methods can differ much.", "The energies of leaving and removal are to the vacancy at the atom's own site. Adding the energy of healing gives them once its neighbours have moved."], "states": {"about": "All of these are r²SCAN+rVV10's, unless a key names another method. An atom's number is its place in the cell, and a bonded neighbour is any atom within about 1.3 times the sum of the covalent radii. A slab's gap and edges are those of the whole thin slab at its k-points, surface states and underside included, so they aren't the material's own. Where a molecule has no bound empty level, its LUMO is a state of its box. The dipole is the whole cell's, and is positive where its positive end is on top. Numbers differ from state to state. Positions are those of the reacting atom, its ligands and their bonded neighbours, or of the atoms around a vacancy, with the vacuum along +z.", "each": [{"state": "the starting surface", "formula": "Al₃₆O₃₆F₃₆", "other_starts_relaxed_by_dft_lie_higher_by_eV": [0.05, 0.17, 0.21], "bonded_neighbours_Å": {"Al1": "F51 1.67, F59 1.93, F38 1.97, F57 2.10, O92 1.83, O83 1.92"}, "bonds_that_tie_it_to_the_surface_Å": {"Al1": [1.83, 1.92, 1.93, 1.97, 2.1]}, "bader_charges_e": {"Al1": 2.63}, "gap_eV": {"r²SCAN+rVV10": 4.72, "HSE06-D3(BJ)": 5.81}, "band_edges_from_the_vacuum_eV": {"r²SCAN+rVV10": {"highest_filled": -8.17, "lowest_empty": -3.46}, "HSE06-D3(BJ)": {"highest_filled": -9.03, "lowest_empty": -3.23}}, "dipole_e_Å": -0.18, "positions_Å": "Al1 8.30 4.44 13.32; F38 10.25 4.76 13.24; F51 8.59 3.05 14.20; F57 8.59 6.01 14.68; F59 6.50 4.71 13.95; O83 7.48 3.70 11.75; O92 8.21 5.95 12.31"}, {"state": "the surface with 2 H on its Al atom and 2 F fewer", "formula": "Al₃₆H₂O₃₆F₃₄", "other_starts_relaxed_by_dft_lie_higher_by_eV": [0.09, 0.09, 0.26, 0.26, 0.61], "bonded_neighbours_Å": {"Al1": "H107 1.57, H108 2.01, O90 1.81, O81 1.89, F38 1.96, F56 2.34"}, "bonds_that_tie_it_to_the_surface_Å": {"Al1": [1.81, 1.89, 1.96, 2.34]}, "ligands'_bonds_to_metal_atoms_Å": ["H: H107–Al1 1.57", "H: H108–Al1 2.01, H108–Al21 1.63"], "rise_from_its_starting_place_Å": -0.05, "bader_charges_e": {"Al1": 2.5, "H107": -0.72, "H108": -0.78, "sum over the ligands": -1.51}, "gap_eV": {"r²SCAN+rVV10": 4.77, "HSE06-D3(BJ)": 5.86}, "dipole_e_Å": -0.11}, {"state": "the surface with 3 H on its Al atom and 3 F fewer", "formula": "Al₃₆H₃O₃₆F₃₃", "other_starts_relaxed_by_dft_lie_higher_by_eV": [0.23, 0.38, 0.39, 0.44, 1.6], "bonded_neighbours_Å": {"Al1": "H106 1.59, H108 1.94, O89 1.83, O80 1.89, F38 1.95"}, "bonds_that_tie_it_to_the_surface_Å": {"Al1": [1.83, 1.89, 1.95]}, "ligands'_bonds_to_metal_atoms_Å": ["H: H106–Al1 1.59", "H: H107–Al1 2.07, H107–Al21 1.63", "H: H108–Al1 1.94, H108–Al3 1.68"], "rise_from_its_starting_place_Å": -0.03, "bader_charges_e": {"Al1": 2.49, "H106": -0.73, "H107": -0.79, "H108": -0.78, "sum over the ligands": -2.29}, "gap_eV": {"r²SCAN+rVV10": 4.67, "HSE06-D3(BJ)": 5.55}, "band_edges_from_the_vacuum_eV": {"r²SCAN+rVV10": {"highest_filled": -8.25, "lowest_empty": -3.58}, "HSE06-D3(BJ)": {"highest_filled": -8.88, "lowest_empty": -3.33}}, "dipole_e_Å": -0.19, "positions_Å": "Al1 8.27 4.30 13.29; Al3 8.43 7.03 13.64; Al21 5.48 6.05 13.48; F38 10.21 4.32 13.13; O80 7.40 3.65 11.74; O89 8.34 5.81 12.25; H106 8.34 2.98 14.16; H107 6.35 4.74 13.91; H108 8.37 5.68 14.65"}, {"state": "H₂", "formula": "H₂", "bonded_neighbours_Å": {"H1": "H2 0.74"}, "bader_charges_e": {"H1": 0.0, "H2": 0.0}}, {"state": "HF", "formula": "HF", "bonded_neighbours_Å": {"H1": "F2 0.92"}, "bader_charges_e": {"H1": 0.72, "F2": -0.72}}, {"state": "the surface without its Al atom and 3 F", "formula": "Al₃₅O₃₆F₃₃", "other_starts_relaxed_by_dft_lie_higher_by_eV": [0.07, 0.2, 0.29, 0.48], "bonded_neighbours_Å": {"F53": "Al2 1.87, Al7 2.02, Al22 2.11", "F55": "Al20 1.65", "O79": "Al6 1.68, Al22 1.73", "F37": "Al30 1.81, Al2 2.04", "Al22": "O79 1.73, O78 1.76, O81 1.82, O70 1.88, F53 2.11", "Al2": "O77 1.79, O100 1.83, O98 1.85, F53 1.87, F37 2.04", "Al30": "O94 1.76, O83 1.76, F37 1.81, F41 1.97, F54 2.11", "Al7": "O77 1.74, O97 1.76, O70 1.77, O83 1.82, F53 2.02"}, "gap_eV": {"r²SCAN+rVV10": 4.29, "HSE06-D3(BJ)": 5.41}, "dipole_e_Å": -0.19, "positions_Å": "Al2 20.20 7.27 13.61; Al7 21.09 7.03 10.95; Al22 18.78 5.18 10.91; Al30 23.31 5.81 12.74; F37 21.96 6.26 13.87; F53 20.14 5.91 12.34; F55 18.23 4.63 14.16; O79 19.24 3.65 11.57"}, {"state": "AlH₃", "formula": "AlH₃", "bonded_neighbours_Å": {"Al1": "H3 1.58, H2 1.58, H4 1.58"}, "bader_charges_e": {"Al1": 2.27}, "homo_lumo_gap_eV": {"r²SCAN+rVV10": 5.46, "HSE06-D3(BJ)": 6.05}, "positions_Å": "Al1 7.75 8.09 7.79; H2 9.26 8.27 7.39; H3 6.75 7.37 6.80; H4 7.23 8.63 9.19"}, {"state": "AlF₃", "formula": "AlF₃", "bonded_neighbours_Å": {"Al1": "F4 1.63, F3 1.63, F2 1.63"}, "bader_charges_e": {"Al1": 2.6, "F4": -0.87}}, {"state": "the surface without its Al atom and 3 F, with its other metal atoms free to change sites", "formula": "Al₃₅O₃₆F₃₃", "other_starts_relaxed_by_dft_lie_higher_by_eV": [0.17, 0.2, 0.35, 0.63, 0.95, 1.04], "bonded_neighbours_Å": {"Al34": "F50 1.65, O79 1.75, O88 1.78, O98 1.83", "F50": "Al34 1.65", "O88": "Al34 1.78, Al7 1.92, Al2 2.00, Al22 2.03", "O79": "Al34 1.75, Al6 1.76, Al22 1.91", "Al2": "O77 1.76, O98 1.86, O88 2.00, F54 1.80, F37 1.88", "F37": "Al30 1.85, Al2 1.88", "Al20": "F40 1.66, O81 1.78, O86 1.79, O98 1.84", "Al30": "O83 1.74, O94 1.74, F37 1.85, F41 1.93, F55 2.10"}, "gap_eV": {"r²SCAN+rVV10": 4.68, "HSE06-D3(BJ)": 5.76}, "dipole_e_Å": -0.18}, {"state": "(AlH₃)₂", "formula": "Al₂H₆", "bonded_neighbours_Å": {"Al1": "H2 1.57, H3 1.57, H8 1.73, H4 1.73", "Al5": "H7 1.57, H6 1.57, H4 1.73, H8 1.73"}, "bader_charges_e": {"Al1": 2.3, "Al5": 2.3, "H8": -0.83}}, {"state": "SiH₄", "formula": "SiH₄", "bonded_neighbours_Å": {"Si1": "H2 1.48, H4 1.48, H3 1.48, H5 1.48"}, "bader_charges_e": {"Si1": 2.77, "H5": -0.69}}, {"state": "SiH₃F", "formula": "SiH₃F", "bonded_neighbours_Å": {"Si1": "H3 1.48, H2 1.48, H4 1.48, F5 1.60"}, "bader_charges_e": {"Si1": 2.96, "H4": -0.7, "F5": -0.87}}]}, "run_times": ["r²SCAN+rVV10 relaxation in our DFT code, with the learned potential PET-MAD choosing the steps, 34 runs (104 to 108 atoms): 40 to 263 s each on 16 vCPUs (AMD EPYC, AMD EPYC 9755, Intel Xeon, Intel Xeon 6975P-C).", "r²SCAN+rVV10 single point in our DFT code, with a search for lower electronic states, 34 runs (104 to 108 atoms): 44 to 262 s each on 16 vCPUs (AMD EPYC, AMD EPYC 9755, Intel Xeon).", "search for low forms with the learned potential PET-MAD and D3(BJ), 15 runs (104 to 108 atoms): 757 to 4,035 s each on 16 vCPUs (AMD EPYC).", "search for low forms with the learned potential PET-MAD and D3(BJ) (108 atoms): 3,454 s on 32 vCPUs (AMD EPYC).", "rev-vdW-DF2 single point in our DFT code, with a search for lower electronic states, 5 runs (104 to 108 atoms): 71 to 108 s each on 16 vCPUs (AMD EPYC 9755).", "RPBE single point in our DFT code, with a search for lower electronic states, 5 runs (104 to 108 atoms): 40 to 58 s each on 16 vCPUs (AMD EPYC 9755).", "HSE06-D3(BJ) single point in our DFT code, with a search for lower electronic states, 5 runs (104 to 108 atoms): 12 to 19 s each on one H100.", "ωB97M-V single point in our DFT code, with a search for lower electronic states, 5 runs (104 to 108 atoms): 27 to 35 s each on one H100.", "search for a molecule's low forms with the learned potential OrbMol-v2, 7 runs (2 to 7 atoms): 9 to 21 s each on 8 vCPUs (AMD EPYC, Intel Xeon).", "r²SCAN+rVV10 relaxation of a molecule in our DFT code, with the learned potential OrbMol-v2 choosing the steps, 7 runs (2 to 8 atoms): 10 to 37 s each on 16 vCPUs (AMD EPYC).", "r²SCAN+rVV10 single point of a molecule in our DFT code, with a search for lower electronic states, 7 runs (2 to 8 atoms): 29 to 117 s each on 8 vCPUs (AMD EPYC, Intel Xeon).", "rev-vdW-DF2 single point of a molecule in our DFT code, with a search for lower electronic states, 7 runs (2 to 8 atoms): 16 to 48 s each on 8 vCPUs (AMD EPYC, Intel Xeon).", "RPBE single point of a molecule in our DFT code, with a search for lower electronic states, 7 runs (2 to 8 atoms): 8 to 49 s each on 8 vCPUs (AMD EPYC, Intel Xeon).", "HSE06-D3(BJ) single point of a molecule in our DFT code, with a search for lower electronic states, 7 runs (2 to 8 atoms): 19 to 70 s each on 8 vCPUs (AMD EPYC, Intel Xeon).", "ωB97M-V single point of a molecule in our DFT code, with a search for lower electronic states, 6 runs (2 to 5 atoms): 63 to 215 s each on 8 vCPUs (AMD EPYC, Intel Xeon).", "a run of our DFT code that needed more memory (8 atoms): 151 s on 8 vCPUs (Intel Xeon).", "ωB97M-V single point of a molecule in our DFT code, with a search for lower electronic states (8 atoms): 226 s on 16 vCPUs (Intel Xeon)."]}